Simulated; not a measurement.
{"formula": "NiCoSnF6", "space_group": "P312", "property": "band gap and magnetic moments under pressure", "method": {"name": "r²SCAN+U (U = 2.4 eV on Ni and 2.3 eV on Co), from cells of slightly less and more volume with the shape and atoms relaxed, at 0 K", "program": "dft", "known_error": "In our tests of r²SCAN on nine mostly stiff crystals without moments, the gap's dE/d ln V was on average 1.0 eV from the measured one and its dE/dP 7 meV per GPa, though a soft crystal's error per GPa can be many times that, and those tests say nothing of a magnet's slopes."}, "notes": ["The slopes leave out spin–orbit coupling, which can change them.", "The remaining notes are on the crystal's structure and ground state.", "In our tests on five chlorides and bromides, the gap in r²SCAN with a U was up to 1.5 eV too narrow. We have tested no fluoride, whose gap may be several eV too narrow.", "r²SCAN+U can choose the wrong magnetic order, or give one to a crystal that really has none."], "structure": {"cell": {"a": 5.327, "c": 5.112}, "sites": [["Ni", "1a", 0, 0, 0], ["Co", "1c", "1/3", "2/3", 0], ["Sn", "1f", "2/3", "1/3", 0.5], ["F", "6l", 0.0232, 0.3285, 0.2133]], "relaxed_in": "r²SCAN+U (U = 2.4 eV on Ni and 2.3 eV on Co)", "starting_structure": "a calculated one from the Alexandria database"}, "values": {"gap_slope_with_pressure_meV_per_GPa": -79.9, "gap_slope_with_log_volume_eV": 6.11, "least_direct_gap_slope_with_log_volume_eV": 6.12, "log_moment_slope_with_log_volume": 0.0, "hydrostatic_bulk_modulus_GPa": 76.5}, "ground_state": {"method": "r²SCAN+U", "program": "dft", "energy_above_hull_meV_per_atom": 57, "band_gap_eV": 3.42, "band_gap_with_spin_orbit_eV": 3.41, "magnetic_order": "antiferromagnetic"}, "notes_on_the_results": {"notes": ["With 2% less and more volume (steps of 0.02 in ln V), and the shape and atoms relaxed, in the same magnetic order, the pressure changes by +1.58 and −1.48 GPa, which is a bulk modulus of 76.5 GPa. Each 1% of volume changes a by 0.17% and c by 0.66%.", "The r²SCAN+U gap changes by −125 meV when squeezed and by +120 meV when stretched, so dE/d ln V is 6.11 eV and dE/dP is −79.9 meV per GPa.", "The gap stays direct, so the least direct gap has nearly the same slope.", "The integral of the spin density's size, which is 0.56 μB per atom, changes by 0.00% when squeezed and by 0.00% when stretched, so d ln m/d ln V is 0.00."]}, "run_times": {"this_property": ["r²SCAN+U relaxation in a fixed cell, 7 runs (18 atoms, 196 k-points, spin-polarised): from 11 s (2 steps) to 29 s (4 steps) on 16 vCPUs (AMD EPYC), summing to 2.3 min.", "r²SCAN+U single point with band energies, 3 runs (18 atoms, 196 k-points, bands at 33 k-points, spin-polarised): 17 to 21 s each on 16 vCPUs (AMD EPYC), summing to 58 s.", "Together these used 52 vCPU-minutes."]}}